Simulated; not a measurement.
{"formula": "ScAg2", "space_group": "I4/mmm", "property": "cell", "units": {"volume": "Å³ per atom", "a": "Å", "c": "Å"}, "notes": ["A calculated cell leaves out zero-point and thermal expansion, unless its method names them.", "The starting structure is a calculated one from the Materials Project, with 3 atoms in the primitive cell.", "A method without structure_from relaxed the crystal itself. Its time sums all of its runs on this crystal, with any search of magnetic orders. A method with structure_from starts from that ground state, whose runs its time leaves out, and so does one with relaxed_again_from, which then relaxes the crystal by its own method. Runs on elements and free atoms, which many crystals share, are mostly left out too. Machines differ, so like runs' times can differ severalfold. K-points are counted before symmetry."], "calculated": {"learned potentials": [{"method": "MACE-MPA-0 (a learned potential that was trained on PBE), at its own relaxed structure and not DFT's", "program": "UPET 0.3.1; MACE 0.3.16; ASE 3.30", "calculation": "a look by learned potentials", "values": {"volume": 19.19}, "vCPU_hours": 0.28, "longest_run": "The learned potentials MACE-MPA-0, PET-MAD, PET-OMat and PET-OMATPES, relaxation in each (11 atoms): 32 s on 4 vCPUs (Intel Xeon)", "time_is_shared_with": ["PET-MAD", "PET-OMATPES", "PET-OMat"]}, {"method": "PET-MAD (a learned potential that was trained on r²SCAN), at its own relaxed structure and not DFT's", "program": "UPET 0.3.1; MACE 0.3.16; ASE 3.30", "calculation": "a look by learned potentials", "values": {"volume": 18.72}, "vCPU_hours": 0.28, "longest_run": "The learned potentials MACE-MPA-0, PET-MAD, PET-OMat and PET-OMATPES, relaxation in each (11 atoms): 32 s on 4 vCPUs (Intel Xeon)", "time_is_shared_with": ["PET-OMATPES", "PET-OMat", "MACE-MPA-0"]}, {"method": "PET-OMat (a learned potential that was trained on PBE), at its own relaxed structure and not DFT's", "program": "UPET 0.3.1; MACE 0.3.16; ASE 3.30", "calculation": "a look by learned potentials", "values": {"volume": 18.98}, "vCPU_hours": 0.28, "longest_run": "The learned potentials MACE-MPA-0, PET-MAD, PET-OMat and PET-OMATPES, relaxation in each (11 atoms): 32 s on 4 vCPUs (Intel Xeon)", "time_is_shared_with": ["PET-MAD", "PET-OMATPES", "MACE-MPA-0"]}, {"method": "PET-OMATPES (a learned potential that was trained on r²SCAN), at its own relaxed structure and not DFT's", "program": "UPET 0.3.1; MACE 0.3.16; ASE 3.30", "calculation": "a look by learned potentials", "values": {"volume": 18.63}, "vCPU_hours": 0.28, "longest_run": "The learned potentials MACE-MPA-0, PET-MAD, PET-OMat and PET-OMATPES, relaxation in each (11 atoms): 32 s on 4 vCPUs (Intel Xeon)", "time_is_shared_with": ["PET-MAD", "PET-OMat", "MACE-MPA-0"]}], "the local density approximation": [{"method": "LDA", "program": "our DFT code", "values": {"volume": 17.34, "a": 3.463, "c": 8.675}, "vCPU_hours": 0.072, "longest_run": "Our DFT code, LDA single point with band energies (3 atoms, 864 k-points, bands at 348 k-points): 19 s on 4 vCPUs (Intel Xeon)"}], "GGAs": [{"method": "AM05", "program": "VASP 6.6.1", "values": {"volume": 18.04, "a": 3.501, "c": 8.831}}, {"method": "BLYP", "program": "our DFT code", "values": {"volume": 20.05, "a": 3.647, "c": 9.044}, "vCPU_hours": 0.18, "longest_run": "Our DFT code, BLYP single point with band energies (3 atoms, 864 k-points, bands at 336 k-points): 34 s on 4 vCPUs (Intel Xeon)"}, {"method": "PBE", "program": "VASP 6.6.1", "values": {"volume": 19.02, "a": 3.566, "c": 8.974}}, {"method": "PBE", "program": "our DFT code", "values": {"volume": 19.03, "a": 3.569, "c": 8.965}, "vCPU_hours": 0.18, "longest_run": "Our DFT code, PBE single point with band energies (3 atoms, 864 k-points, bands at 336 k-points): 32 s on 4 vCPUs (Intel Xeon)"}, {"method": "PBEsol", "program": "our DFT code", "values": {"volume": 18.01, "a": 3.504, "c": 8.805}, "vCPU_hours": 0.07, "longest_run": "Our DFT code, PBEsol relaxation (3 atoms, 4,000 k-points, 6 steps): 15 s on 4 vCPUs (Intel Xeon)"}, {"method": "PBEsol", "program": "VASP 6.6.1", "values": {"volume": 18.0, "a": 3.501, "c": 8.811}}, {"method": "revPBE", "program": "our DFT code", "values": {"volume": 19.55, "a": 3.6, "c": 9.05}, "vCPU_hours": 0.17, "longest_run": "Our DFT code, revPBE single point with band energies (3 atoms, 864 k-points, bands at 336 k-points): 31 s on 4 vCPUs (Intel Xeon)"}, {"method": "RPBE", "program": "our DFT code", "values": {"volume": 19.75, "a": 3.611, "c": 9.09}, "vCPU_hours": 0.17, "longest_run": "Our DFT code, RPBE single point (6 atoms, 288 k-points, spin-polarised, light settings): 27 s on 4 vCPUs (Intel Xeon)"}], "GGAs with dispersion forces": [{"method": "BEEF-vdW", "program": "VASP 6.6.1", "values": {"volume": 19.53, "a": 3.594, "c": 9.074}}, {"method": "optB86b-vdW", "program": "VASP 6.6.1", "values": {"volume": 18.38, "a": 3.527, "c": 8.868}}, {"method": "optB88-vdW", "program": "VASP 6.6.1", "values": {"volume": 18.75, "a": 3.555, "c": 8.901}}, {"method": "PBE+D3", "program": "our DFT code", "values": {"volume": 18.1, "a": 3.505, "c": 8.838}, "vCPU_hours": 0.076, "longest_run": "Our DFT code, PBE+D3 relaxation (3 atoms, 4,000 k-points, 6 steps): 18 s on 4 vCPUs (Intel Xeon)"}, {"method": "rev-vdW-DF2", "program": "VASP 6.6.1", "values": {"volume": 18.47, "a": 3.534, "c": 8.875}}, {"method": "revPBE+D3", "program": "our DFT code", "values": {"volume": 17.75, "a": 3.479, "c": 8.798}, "vCPU_hours": 0.074, "longest_run": "Our DFT code, revPBE+D3 relaxation (3 atoms, 4,000 k-points, 6 steps): 17 s on 4 vCPUs (Intel Xeon)"}, {"method": "rVV10", "program": "VASP 6.6.1", "values": {"volume": 19.21, "a": 3.577, "c": 9.008}}, {"method": "vdW-DF-cx", "program": "VASP 6.6.1", "values": {"volume": 18.09, "a": 3.506, "c": 8.829}}, {"method": "vdW-DF2", "program": "VASP 6.6.1", "values": {"volume": 20.66, "a": 3.677, "c": 9.165}}, {"method": "vdW-DF3-opt2", "program": "VASP 6.6.1", "values": {"volume": 18.38, "a": 3.528, "c": 8.86}}], "meta-GGAs": [{"method": "LAK", "program": "VASP 6.6.1", "values": {"volume": 19.93, "a": 3.601, "c": 9.223}}, {"method": "MS2", "program": "VASP 6.6.1", "values": {"volume": 18.27, "a": 3.511, "c": 8.891}}, {"method": "revTPSS", "program": "VASP 6.6.1", "values": {"volume": 18.12, "a": 3.5, "c": 8.875}}, {"method": "r²SCAN", "program": "our DFT code", "values": {"volume": 18.55, "a": 3.535, "c": 8.911}, "vCPU_hours": 0.13, "longest_run": "Our DFT code, r²SCAN single point (6 atoms, 288 k-points, spin-polarised, light settings): 15 s on 4 vCPUs (AMD EPYC)"}, {"method": "r²SCAN", "program": "VASP 6.6.1", "values": {"volume": 18.55, "a": 3.532, "c": 8.924}}, {"method": "r²SCAN", "program": "ABINIT 10.8.3", "values": {"volume": 18.56, "a": 3.532, "c": 8.925}}, {"method": "r²SCAN+D3", "program": "our DFT code", "values": {"volume": 18.14, "a": 3.505, "c": 8.857}, "vCPU_hours": 0.087, "longest_run": "Our DFT code, r²SCAN+D3 single point with band energies (3 atoms, 864 k-points, bands at 348 k-points): 18 s on 4 vCPUs (Intel Xeon)"}, {"method": "r²SCAN+D4", "program": "our DFT code", "values": {"volume": 18.33, "a": 3.519, "c": 8.882}, "vCPU_hours": 0.089, "longest_run": "Our DFT code, r²SCAN+D4 single point with band energies (3 atoms, 864 k-points, bands at 348 k-points): 18 s on 4 vCPUs (Intel Xeon)"}, {"method": "r²SCAN+rVV10", "program": "our DFT code", "values": {"volume": 18.27, "a": 3.515, "c": 8.875}, "vCPU_hours": 0.057, "longest_run": "Our DFT code, r²SCAN+rVV10 relaxation (3 atoms, 4,000 k-points, 5 steps): 17 s on 4 vCPUs (AMD EPYC 9R45)"}, {"method": "SCAN", "program": "VASP 6.6.1", "values": {"volume": 18.24, "a": 3.513, "c": 8.868}}], "hybrid functionals": [{"method": "B3LYP", "program": "our DFT code", "values": {"volume": 19.57, "a": 3.606, "c": 9.026}, "vCPU_hours": 21, "longest_run": "Our DFT code, B3LYP relaxation (3 atoms, 512 k-points, 5 steps): 78 min on 16 vCPUs (AMD EPYC)"}, {"method": "HSE06", "program": "our DFT code", "values": {"volume": 18.82, "a": 3.545, "c": 8.983}, "vCPU_hours": 20, "longest_run": "Our DFT code, HSE06 relaxation (3 atoms, 512 k-points, 5 steps): 73 min on 16 vCPUs (AMD EPYC)"}, {"method": "HSE06", "program": "VASP 6.6.1", "values": {"volume": 18.87, "a": 3.561, "c": 8.929}}, {"method": "HSE06+D3", "program": "our DFT code", "values": {"volume": 17.64, "a": 3.466, "c": 8.811}, "vCPU_hours": 11, "longest_run": "Our DFT code, HSE06+D3 relaxation (3 atoms, 512 k-points, 5 steps): 41 min on 16 vCPUs (AMD EPYC)"}, {"method": "HSEsol", "program": "our DFT code", "values": {"volume": 18.12, "a": 3.502, "c": 8.865}, "vCPU_hours": 10, "longest_run": "Our DFT code, HSEsol relaxation (3 atoms, 512 k-points, 5 steps): 39 min on 16 vCPUs (AMD EPYC)"}, {"method": "PBE0", "program": "our DFT code", "values": {"volume": 18.78, "a": 3.543, "c": 8.978}, "vCPU_hours": 11, "longest_run": "Our DFT code, PBE0 relaxation (3 atoms, 512 k-points, 5 steps): 42 min on 16 vCPUs (AMD EPYC)"}, {"method": "r²SCAN0", "program": "our DFT code", "values": {"volume": 18.52, "a": 3.525, "c": 8.942}, "vCPU_hours": 15, "longest_run": "Our DFT code, r²SCAN0 relaxation (3 atoms, 512 k-points, 4 steps): 55 min on 16 vCPUs (AMD EPYC)"}, {"method": "r²SCANh", "program": "our DFT code", "values": {"volume": 18.53, "a": 3.529, "c": 8.926}, "vCPU_hours": 15, "longest_run": "Our DFT code, r²SCANh relaxation (3 atoms, 512 k-points, 4 steps): 54 min on 16 vCPUs (AMD EPYC)"}]}, "without_a_value": [{"methods": ["r²SCAN-L in VASP"], "why": "Our set-up doesn't run it."}, {"methods": ["OFR2 in VASP"], "why": "Our set-up doesn't run it."}]}